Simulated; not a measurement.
{"formula": "KZn2NpCl8", "space_group": "R-3", "property": "Bader charges", "method": {"name": "r²SCAN+U (U = 1 eV on Np), with Bader's analysis of the density", "program": "our DFT code", "known_error": "In our tests on over 100 crystals, our DFT code's and VASP's mean charges of an element differed by 0.01 e in the median, and by about 0.3 e at most, in perchlorates, where our DFT code's match a calculation with all the electrons."}, "notes": ["A Bader charge is not an oxidation state: in a salt it's usually smaller, and in an alloy it also counts how the atoms share the space.", "Our own script averages the atoms' charges, and gives any maximum of the density on a bond between two like atoms of a non-metal or metalloid to those atoms.", "The values leave out spin–orbit coupling.", "The remaining notes are on the crystal's structure and ground state.", "The ground state's moments on neptunium are the spins alone, without the orbital moments that spin–orbit coupling brings. The real moments on neptunium, and their order, may be quite different, or they may vanish.", "r²SCAN+U can choose the wrong magnetic order, or give one to a crystal that really has none."], "caution": "The crystal's structure or ground state is in some doubt; see the notes after the results.", "structure": {"cell": {"a": 6.408, "c": 28.347}, "sites": [["K", "3a", 0, 0, 0], ["Zn", "6c", 0, 0, 0.2557], ["Np", "3b", 0, 0, 0.5], ["Cl", "6c", 0, 0, 0.3326], ["Cl", "18f", 0.0087, 0.3262, 0.8919]], "relaxed_in": "r²SCAN+U (U = 1 eV on Np)", "starting_structure": "a calculated one from the Alexandria database"}, "values": {"mean_charges_e": {"K": 0.92, "Zn": 1.18, "Np": 2.15, "Cl": -0.68}, "mean_basin_volumes_Å3": {"K": 25.7, "Zn": 12.7, "Np": 21.3, "Cl": 32.9}}, "ground_state": {"method": "r²SCAN+U", "program": "our DFT code", "energy_above_hull_meV_per_atom": 60, "magnetic_order": "ferromagnetic", "kind_of_order_is_decided_in_this_method": false}, "notes_on_the_results": {"notes": ["The remaining notes are on the crystal's structure and ground state.", "The magnetic order is undecided, since the lowest states are too close to rank with confidence."]}, "run_times": {"this_property": ["Our DFT code, r²SCAN+U single point with Bader charges (12 atoms, 196 k-points, spin-polarised): 43 s on 16 vCPUs (Intel Xeon)."]}}